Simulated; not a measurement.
{"defect": "Al in place of Hf", "place": "5.4 Å from the electrode's outer plane at interface 1, in the monoclinic HfO₂", "stack": "monoclinic HfO₂(010) between Mo(110) electrodes with 5.6 more O per nm²", "series": ["Al in place of the oxide's cation, in a stack of monoclinic HfO₂(010) between Mo(110) electrodes with 5.6 more O per nm², by its depth"], "model": "The clean cell has 255 atoms and an area of 107 Å², with sides of 10.6 and 10.2 Å. It repeats the electrode and the oxide with no vacuum, so it's a shorted capacitor with two interfaces, whose outer planes of metal are 21.5 Å apart. The electrode is 5 atomic planes of bcc Mo(110). It's strained by +2.5% and −1.0% in the plane, to fit the oxide, which has r²SCAN's lattice. The oxide has 6 O atoms beyond its formula for each interface. From interface 1 to 2, its planes of 8 cations have 14, 16, 16, 16, 16, 16, 16 and 14 O atoms before, between and after them. The learned potential PET-MAD annealed its faces from 2200 K, with springs that kept the electrode whole and the layers from mixing. r²SCAN took the lowest of 3 such stacks, tried 14 local disturbances on it (none of the last round lowered it by over 0.06 eV), and relaxed its atoms and period. It is one model, and a real interface has many structures.", "method": "Plane-wave PAW DFT, with waves that fade out about a cutoff of 510 eV and end at 561, a shifted 2×2×1 k-mesh and 0.2 eV of Gaussian smearing, extrapolated to none. The meta-GGA r²SCAN and the screened hybrid HSE06 each relaxed all the atoms, and the meta-GGA LAK is a single point on r²SCAN's structures. Each functional's last run had a search for lower electronic states, and a free spin unless a note says otherwise. A hybrid gives the oxide the widest gap of these, and is the least suited to the metal. The learned potential PET-MAD relaxed 13 starts at this site. r²SCAN relaxed 3 of the resulting forms, and then the lowest with its ions moved as for a higher and a lower charge. HSE06 began from r²SCAN's lowest, from any near rival of another charge, and with those moves if a level lay near the Fermi level. Before r²SCAN's lowest form was chosen, another learned potential relaxed 64 distortions of the best so far, which gave no new form to try. The lattice is the clean stack's. Every formation energy includes r²SCAN's step to a 4×4×1 mesh, which is −0.00 eV. The oxide's band edges are its bulk's in the same functional, lined up by the potential at its inner atoms. The cell is neutral, so any charge on the defect comes from the electrodes, whose Fermi level sets it. Every value is for this cell's 9.4 × 10¹³ defects per cm², with no correction to a lone defect. Inside the oxide that density favours smaller charges, lowers a positive defect's levels and raises a negative one's. No value has vibrations or temperature.", "known_errors": "Against 10 measured barriers for electrons, in stacks with stoichiometric interfaces, HSE06 was 1.34 eV off on average (42% of their size), mostly too low. That failed our check, as it did no better between like cases than predicting no change. Against 8 measured barriers for electrons, in stacks with oxidised interfaces, HSE06 was 0.80 eV off on average (25% of their size), mostly too low. That failed our check, as it did no better between like cases than predicting no change. A defect's shift of the barrier had the measured sign in 9 of 9 cases in HSE06, as a median over sites, though 7 of those medians were under 0.1 eV. No formation energy or size of a shift was checked. Where this model's barriers differ from a real gate's, a defect inside the oxide can take another charge there, and its energy differs by about its charge times that. In r²SCAN, doubling the cell's area (at one k-point) lowered the formation energies of charged defects inside the oxide by 0.07 to 0.21 eV in HfO₂ (four cases, averaging 3.5% of their mean size) and by 0.4 to 0.5 eV in SiO₂ (three, 23%). It moved two in amorphous Al₂O₃ by −0.1 and +0.7 eV, the second of which had rebuilt the small cell's glass, and two at an interface by up to 0.06 eV. A harder search, from other random starts, agreed within 0.02 eV in 22 of 23 sampled cases, and lowered one O vacancy in a glass by 1.4 eV (23%). Both used only PET-MAD. Further starts from another learned potential lowered 5 of 50 cases by over 0.1 eV, by a median of 0.4 eV (19%) and up to 4.8, and the method says whether this case had those. No search annealed, so a lower form can still be missed, above all in a glass.", "conventions": "A formation energy exchanges atoms with fcc Al and hcp Hf. A solid element has its r²SCAN structure and no spin, and a hybrid's energy for a metal is a doubtful zero. Edges and peaks count from the Fermi level, and the near atoms' places from the defect, with z rising through the oxide from interface 1 to 2. The barrier runs from the Fermi level to the oxide's conduction edge, and HSE06's is for its own relaxed stack. The bands' shift fades towards a far electrode because the two are shorted. A peak is one in the density of Kohn–Sham states on the oxide's atoms near the defect, between −5 and +2.8 eV, and isn't a charge transition level. An orbital of both spins that lay wholly on those atoms would count as two states. The defect's charge state counts from the clean site, and is inferred from the count of electrons, the spin and the electrode's gain of Bader electrons, where those agree. Other charge states are given if they were found within 0.7 eV in r²SCAN, or 0.35 in HSE06. The electrode's gain is a tenth to four fifths of the charge, since the oxide's polarisation offsets part of it, and its outer layer can take part.", "the_site_in_the_clean_stack_in_r²SCAN": [{"atom": "Hf109", "bonds_angstrom": ["O 2.01", "O 2.07", "O 2.17", "O 2.17", "O 2.19", "O 2.21", "O 2.25"], "bader_charge": 2.72}], "formation_energy_eV": {"HSE06": 2.63, "LAK": 2.48, "r²SCAN": 2.55}, "inferred_charge_state": {"HSE06": "−1", "LAK": "−1", "r²SCAN": "−1"}, "electron_barrier_of_the_clean_interface_eV": {"HSE06": 1.67, "LAK": 1.47, "r²SCAN": 1.32}, "agreement_of_the_functionals": {"formation_energy": "the same sign in all, with a spread of 0.15 eV, or 6% of its mean size"}, "relaxed_structure": {"HSE06": {"bonds_angstrom": {"Al256": {"O117": 1.83, "O93": 1.89, "O104": 1.95, "O124": 2.09, "O121": 2.16, "O98": 2.26}}, "largest_move_of_a_host_atom_angstrom": {"within 5 Å": 0.3, "beyond": 0.11}, "near_atoms_angstrom": {"Al256": [0.0, 0.0, 0.0], "O117": [-0.12, 1.5, 1.05], "O93": [-1.06, 0.72, -1.39], "O104": [1.59, 0.83, -0.76], "O124": [1.19, -1.02, 1.39], "O121": [-1.4, -1.04, 1.28], "O98": [1.04, -1.53, -1.3], "O103": [-1.72, -1.82, -1.23], "Hf112": [1.57, 2.54, 0.39], "Hf88": [2.51, -0.23, -2.27], "Hf114": [2.38, -2.45, 0.31], "Hf135": [-0.23, -2.39, 2.44], "O128": [2.49, 1.55, 1.9], "Hf89": [-2.79, -0.23, -2.14], "Hf87": [-0.31, -2.48, -2.57], "O96": [0.19, 3.41, -1.13], "O119": [0.72, -3.51, 1.04]}}, "r²SCAN": {"bonds_angstrom": {"Al256": {"O117": 1.84, "O93": 1.89, "O104": 1.96, "O124": 2.07, "O121": 2.13, "O98": 2.22}}, "largest_move_of_a_host_atom_angstrom": {"within 5 Å": 0.31, "beyond": 0.11}}}, "electrons": {"HSE06": {"oxide_edges_nearest_the_defect_in_the_clean_stack_eV": {"valence": -4.03, "conduction": 1.65}, "those_edges_as_the_layer_of_defects_shifts_them_eV": {"valence": -3.83, "conduction": 1.85}, "peaks_that_it_adds_in_that_gap": "none found", "bader_electrons_gained_by_the_electrode": -0.37, "bader_charges": {"Al256": 2.58, "O117": -1.46, "O93": -1.48, "O104": -1.45, "O124": -1.46, "O121": -1.46, "O98": -1.46}, "their_changes_from_the_clean_stack": {"O117": -0.1, "O93": -0.12, "O104": -0.08, "O124": -0.05, "O121": -0.05, "O98": -0.04}, "spin_on_the_near_atoms_muB": 0.0, "shift_of_the_oxide's_bands_eV_by_distance_from_that_interface": {"5 Å": 0.18, "9 Å": 0.21, "12 Å": 0.16, "15 Å": 0.11, "17 Å": 0.06}}, "LAK": {"oxide_edges_nearest_the_defect_in_the_clean_stack_eV": {"valence": -3.36, "conduction": 1.45}, "those_edges_as_the_layer_of_defects_shifts_them_eV": {"valence": -3.17, "conduction": 1.64}, "peaks_that_it_adds_in_that_gap": "none found", "bader_electrons_gained_by_the_electrode": -0.39, "bader_charges": {"Al256": 2.6, "O117": -1.46, "O93": -1.48, "O104": -1.45, "O124": -1.46, "O121": -1.47, "O98": -1.46}, "their_changes_from_the_clean_stack": {"O117": -0.1, "O93": -0.12, "O104": -0.07, "O124": -0.05, "O121": -0.05, "O98": -0.04}, "spin_on_the_near_atoms_muB": 0.0, "shift_of_the_oxide's_bands_eV_by_distance_from_that_interface": {"5 Å": 0.17, "9 Å": 0.2, "12 Å": 0.15, "15 Å": 0.1, "17 Å": 0.05}}, "r²SCAN": {"oxide_edges_nearest_the_defect_in_the_clean_stack_eV": {"valence": -3.29, "conduction": 1.3}, "those_edges_as_the_layer_of_defects_shifts_them_eV": {"valence": -3.1, "conduction": 1.48}, "peaks_that_it_adds_in_that_gap": "none found", "bader_electrons_gained_by_the_electrode": -0.36, "bader_charges": {"Al256": 2.6, "O117": -1.44, "O93": -1.46, "O104": -1.43, "O124": -1.44, "O121": -1.45, "O98": -1.44}, "their_changes_from_the_clean_stack": {"O117": -0.1, "O93": -0.13, "O104": -0.08, "O124": -0.05, "O121": -0.06, "O98": -0.05}, "spin_on_the_near_atoms_muB": 0.0, "shift_of_the_oxide's_bands_eV_by_distance_from_that_interface": {"5 Å": 0.16, "9 Å": 0.19, "12 Å": 0.14, "15 Å": 0.1, "17 Å": 0.05}}}, "run_times": ["search of the defect's forms with the learned potential PET-MAD (255 atoms): 118 s on 16 vCPUs (AMD EPYC).", "relaxation with r²SCAN (255 atoms): 154 s on 16 vCPUs (AMD EPYC).", "single point with r²SCAN, 4 runs (255 atoms): 282 to 2,690 s each on 32 vCPUs (AMD EPYC, AMD EPYC 9755, Intel Xeon).", "relaxation with r²SCAN, 5 runs (255 atoms): 422 to 576 s each on 32 vCPUs (AMD EPYC).", "relaxations with a learned potential, and not DFT (255 atoms): 7 s on one shared H100.", "single point with HSE06, 2 runs (255 atoms): 253 to 273 s each on one H100.", "relaxation with HSE06 (255 atoms): 40 s on one H200.", "single point with HSE06 (255 atoms): 215 s on one H200.", "relaxation with HSE06 (255 atoms): 2,591 s on 60 vCPUs (Intel Xeon).", "single point with LAK, 2 runs (255 atoms): 1,455 to 2,932 s each on 32 vCPUs (AMD EPYC, Intel Xeon)."]}